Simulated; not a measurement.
{"formula": "Ni2CuGe4", "space_group": "R-3m", "property": "Bader charges", "method": {"name": "r²SCAN, with Bader's analysis of the density", "program": "our DFT code", "known_error": "In our tests on over 100 crystals, our DFT code's and VASP's mean charges of an element differed by 0.01 e in the median, and by about 0.3 e at most, in perchlorates, where our DFT code's match a calculation with all the electrons."}, "notes": ["Sites are numbered by element in the order of the structure's list, and are given only where an element's atoms differ by 0.05 e or more.", "A Bader charge is not an oxidation state: in a salt it's usually smaller, and in an alloy it also counts how the atoms share the space.", "Our own script averages the atoms' charges, and gives any maximum of the density on a bond between two like atoms of a non-metal or metalloid to those atoms.", "Electrons between the atoms, as in an electride, count as an atom's unless the density has a maximum there."], "structure": {"cell": {"a": 3.829, "c": 24.426}, "sites": [["Ni", "6c", 0, 0, 0.0989], ["Cu", "3a", 0, 0, 0], ["Ge", "6c", 0, 0, 0.1993], ["Ge", "6c", 0, 0, 0.3874]], "relaxed_in": "r²SCAN", "starting_structure": "a calculated one from the Alexandria database"}, "values": {"mean_charges_e": {"Ni": -0.34, "Cu": 0.01, "Ge": 0.17}, "charges_of_unlike_sites_e": {"Ge1": 0.2, "Ge2": 0.14}, "mean_basin_volumes_Å3": {"Ni": 12.4, "Cu": 13.2, "Ge": 16.4}}, "ground_state": {"method": "r²SCAN", "program": "our DFT code", "energy_above_hull_meV_per_atom": 59, "magnetic_order": "none"}, "run_times": {"this_property": ["Our DFT code, r²SCAN single point with Bader charges (7 atoms, 968 k-points): 27 s on 4 vCPUs (AMD EPYC)."]}}